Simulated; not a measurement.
{"formula": "Cs2(OH)F", "space_group": "P2_1/m", "property": "effective masses", "method": {"name": "r²SCAN without spin–orbit coupling or phonons, as the bare bands' conductivity masses, averaged over each edge's carriers at 300 K", "program": "The DFT code and BoltzTraP2 26.3.1", "known_error": "We have no test on bands as narrow as its holes', whose masses depend strongly on the functional, and whose real carriers often hop as small polarons, while in our tests the electrons' masses of 12 semiconductors were 8% off HSE06's."}, "notes": ["A carrier's mass is the harmonic mean over directions.", "The distance to the next band is the least at one k-point, among the states within 0.1 eV of the edge.", "Coordinates of k are in the reciprocal axes of the conventional cell.", "The remaining notes are on the crystal's structure and ground state.", "The gap in r²SCAN is typically 20 to 30% too narrow, by our tests."], "structure": {"cell": {"a": 6.242, "b": 4.409, "c": 8.566, "beta": 97.91}, "sites": [["Cs", "2e", 0.2321, 0.25, 0.4075], ["Cs", "2e", 0.2272, 0.25, 0.8974], ["O", "2e", 0.763, 0.25, 0.8478], ["H", "2e", 0.6227, 0.25, 0.7856], ["F", "2e", 0.7295, 0.25, 0.3556]], "relaxed_in": "r²SCAN", "starting_structure": "a calculated one from the Open Quantum Materials Database"}, "values": {"electron_mass_mₑ": 0.43, "electron_masses_by_direction_mₑ": {"at 2° from a": 0.4, "at 2° from the normal to the ab plane": 0.45, "along b": 0.46}, "electron_density_of_states_mass_mₑ": 0.43, "effective_density_of_conduction_states_at_300_K_per_cm3": 7e+18, "conduction_bottom_at": "Γ", "distance_to_the_next_conduction_band_eV": 0.47, "hole_mass_mₑ": 9.1, "hole_masses_by_direction_mₑ": {"at 4° from a": 5.6, "along b": 8.8, "at 4° from the normal to the ab plane": 27}, "hole_density_of_states_mass_mₑ": 13, "effective_density_of_valence_states_at_300_K_per_cm3": 1.1e+21, "valence_top_at": "zone-boundary point k = (0, 0.5, 0)", "distance_to_the_next_valence_band_eV": 0.0}, "ground_state": {"method": "r²SCAN", "program": "dft", "energy_above_hull_meV_per_atom": 35, "magnetic_order": "none"}, "notes_on_the_results": {"notes": ["Two bands meet at the valence top, to within 5 meV."]}, "run_times": {"this_property": ["r²SCAN single point with band energies, 3 runs (10 atoms, 50 k-points): from 10 s (bands at 1 k-point) to 20 s (bands at 74 k-points) on 4 vCPUs (Intel Xeon), summing to 45 s.", "r²SCAN single point with band energies, 4 runs (10 atoms, 50 k-points): from 7 s (bands at 130 k-points) to 12 s (bands at 320 k-points) on 16 vCPUs (Intel Xeon), summing to 39 s.", "BoltzTraP2, band interpolation and Boltzmann transport (10 atoms, 5 bands, 490 irreducible k-points): 23 s on 4 vCPUs (Intel Xeon).", "Together these used 15 vCPU-minutes."]}}